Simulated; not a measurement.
{"formula": "CaSb2F8", "space_group": "C2/m", "property": "infrared spectrum", "method": {"name": "r²SCAN+rVV10, from the harmonic vibrations at Γ and the Born charges, with the response to a field in r²SCAN", "program": "dft", "known_error": "In our tests of r²SCAN on 200 measured infrared and Raman lines of 41 crystals, half of the frequencies were within 1.6% and nine in ten within 7%, soft ones worst, but no intensity was compared with a measurement."}, "notes": ["By symmetry, the optical modes are 9Ag + 6Bg, seen in Raman spectra alone; and 6Au + 9Bu, seen in infrared spectra alone.", "Only a few kinds of bond are examined in naming a mode's motion, so it may also stretch others.", "The lines are at their harmonic, transverse frequencies. Stability away from Γ wasn't calculated. Intensities are areas, averaged over directions and for a mole of the formula as it's written. A relative one has the largest as 100, and is null where symmetry forbids the line. Brackets give the direction of the field that is absorbed. Only the main shares of the kinetic energy are given.", "The values leave out spin–orbit coupling.", "The remaining notes are on the crystal's structure and ground state.", "The gap of a halide in r²SCAN+rVV10 is typically 25 to 35% too narrow, by our tests."], "structure": {"cell": {"a": 9.615, "b": 7.192, "c": 5.158, "beta": 106.9}, "sites": [["Ca", "2a", 0, 0, 0], ["Sb", "4i", 0.3389, 0, 0.6805], ["F", "4i", 0.1377, 0, 0.7041], ["F", "4i", 0.3891, 0, 0.0806], ["F", "8j", 0.1554, 0.2121, 0.2395]], "relaxed_in": "r²SCAN+rVV10", "starting_structure": "a calculated one from the Alexandria database"}, "values": {"infrared_active_lines": 15, "strongest_line_cm-1": 335, "its_intensity_km_per_mol": 1021, "total_intensity_km_per_mol": 3854, "highest_polar_longitudinal_frequency_cm-1": 602, "lines": [{"frequency_cm-1": 69, "symmetry": "Bg", "relative_intensity": null, "raman_active": true, "kinetic_energy": "F 85%, Sb 15%"}, {"frequency_cm-1": 69, "symmetry": "Au (∥ b)", "relative_intensity": 18, "raman_active": false, "kinetic_energy": "F 86%", "motion": "turns SbF₄ groups"}, {"frequency_cm-1": 83, "symmetry": "Au (∥ b)", "relative_intensity": 2, "raman_active": false, "kinetic_energy": "F 92%", "motion": "turns SbF₄ groups"}, {"frequency_cm-1": 99, "symmetry": "Bu (⊥ b)", "relative_intensity": 25, "raman_active": false, "kinetic_energy": "F 77%", "motion": "turns SbF₄ groups"}, {"frequency_cm-1": 105, "symmetry": "Ag", "relative_intensity": null, "raman_active": true, "kinetic_energy": "Sb 62%, F 38%", "motion": "shifts SbF₄ groups"}, {"frequency_cm-1": 105, "symmetry": "Bg", "relative_intensity": null, "raman_active": true, "kinetic_energy": "F 68%, Sb 32%", "motion": "turns SbF₄ groups"}, {"frequency_cm-1": 105, "symmetry": "Ag", "relative_intensity": null, "raman_active": true, "kinetic_energy": "Sb 74%, F 26%", "motion": "shifts SbF₄ groups"}, {"frequency_cm-1": 134, "symmetry": "Bu (⊥ b)", "relative_intensity": 5, "raman_active": false, "kinetic_energy": "F 54%, Ca 25%, Sb 21%", "motion": "bends SbF₄ groups"}, {"frequency_cm-1": 136, "symmetry": "Bg", "relative_intensity": null, "raman_active": true, "kinetic_energy": "F 87%"}, {"frequency_cm-1": 169, "symmetry": "Ag", "relative_intensity": null, "raman_active": true, "kinetic_energy": "F 80%, Sb 20%", "motion": "bends SbF₄ groups"}, {"frequency_cm-1": 182, "symmetry": "Bu (⊥ b)", "relative_intensity": 17, "raman_active": false, "kinetic_energy": "F 73%, Ca 22%", "motion": "bends SbF₄ groups"}, {"frequency_cm-1": 203, "symmetry": "Au (∥ b)", "relative_intensity": 20, "raman_active": false, "kinetic_energy": "F 89%", "motion": "bends SbF₄ groups"}, {"frequency_cm-1": 214, "symmetry": "Ag", "relative_intensity": null, "raman_active": true, "kinetic_energy": "F 98%", "motion": "bends SbF₄ groups"}, {"frequency_cm-1": 240, "symmetry": "Bu (⊥ b)", "relative_intensity": 9, "raman_active": false, "kinetic_energy": "F 38%, Ca 36%, Sb 27%"}, {"frequency_cm-1": 247, "symmetry": "Ag", "relative_intensity": null, "raman_active": true, "kinetic_energy": "F 80%, Sb 20%", "motion": "bends SbF₄ groups"}, {"frequency_cm-1": 260, "symmetry": "Au (∥ b)", "relative_intensity": 23, "raman_active": false, "kinetic_energy": "Ca 42%, F 36%, Sb 21%"}, {"frequency_cm-1": 261, "symmetry": "Bg", "relative_intensity": null, "raman_active": true, "kinetic_energy": "F 80%, Sb 20%", "motion": "bends SbF₄ groups"}, {"frequency_cm-1": 264, "symmetry": "Bu (⊥ b)", "relative_intensity": 12, "raman_active": false, "kinetic_energy": "F 82%, Ca 17%", "motion": "bends SbF₄ groups"}, {"frequency_cm-1": 271, "symmetry": "Bg", "relative_intensity": null, "raman_active": true, "kinetic_energy": "F 96%", "motion": "bends SbF₄ groups"}, {"frequency_cm-1": 278, "symmetry": "Au (∥ b)", "relative_intensity": 5, "raman_active": false, "kinetic_energy": "F 87%", "motion": "bends SbF₄ groups"}, {"frequency_cm-1": 292, "symmetry": "Bu (⊥ b)", "relative_intensity": 22, "raman_active": false, "kinetic_energy": "Ca 64%, F 34%"}, {"frequency_cm-1": 328, "symmetry": "Ag", "relative_intensity": null, "raman_active": true, "kinetic_energy": "F 99%", "motion": "bends SbF₄ groups"}, {"frequency_cm-1": 335, "symmetry": "Au (∥ b)", "relative_intensity": 100, "raman_active": false, "kinetic_energy": "F 75%, Ca 24%"}, {"frequency_cm-1": 346, "symmetry": "Bg", "relative_intensity": null, "raman_active": true, "kinetic_energy": "F 85%, Sb 15%", "motion": "stretches Sb–F antisymmetrically"}, {"frequency_cm-1": 422, "symmetry": "Bu (⊥ b)", "relative_intensity": 2, "raman_active": false, "kinetic_energy": "F 94%", "motion": "stretches Sb–F antisymmetrically"}, {"frequency_cm-1": 432, "symmetry": "Ag", "relative_intensity": null, "raman_active": true, "kinetic_energy": "F 99%", "motion": "stretches Sb–F antisymmetrically"}, {"frequency_cm-1": 459, "symmetry": "Bu (⊥ b)", "relative_intensity": 60, "raman_active": false, "kinetic_energy": "F 91%", "motion": "stretches Sb–F antisymmetrically"}, {"frequency_cm-1": 477, "symmetry": "Ag", "relative_intensity": null, "raman_active": true, "kinetic_energy": "F 89%", "motion": "stretches Sb–F"}, {"frequency_cm-1": 531, "symmetry": "Bu (⊥ b)", "relative_intensity": 56, "raman_active": false, "kinetic_energy": "F 87%", "motion": "stretches Sb–F"}, {"frequency_cm-1": 546, "symmetry": "Ag", "relative_intensity": null, "raman_active": true, "kinetic_energy": "F 90%", "motion": "stretches Sb–F"}]}, "ground_state": {"method": "r²SCAN+rVV10", "program": "dft", "energy_above_hull_meV_per_atom": 23, "magnetic_order": "none"}, "notes_on_the_results": {"notes": ["The Born charges, as means over directions and each element's atoms, are 2.62 for Ca, 3.73 for Sb and −1.26 for F. A line's dipole needn't follow from the mean Born charges, since their principal values run from 2.92 to 4.45 for Sb and from −2.38 to −0.54 for F."]}, "run_times": {"this_property": ["r²SCAN+rVV10 finite-difference Γ-point phonons with their ground state (11 atoms, 60 k-points): 37 s on 16 vCPUs (AMD EPYC).", "r²SCAN DFPT permittivity and Born charges with their ground state (11 atoms, 60 k-points, further k-points of its own for the field's response): 9 s on 16 vCPUs (AMD EPYC).", "Together these used 12 vCPU-minutes."]}}